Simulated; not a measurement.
{"title": "A matched pair for the selective deposition of Ru: RuO₄, with benzotriazole as the inhibitor, on TiN(100) and on SiO₂", "precursor": "RuO₄ [ruthenium tetroxide]", "inhibitor": "benzotriazole", "co-reactant": "H₂ [hydrogen]", "series": ["Selective deposition: each precursor, after benzotriazole, on two surfaces. The first is bare TiN(100), and the second is amorphous SiO₂ with 4.1 OH per nm²", "Selective deposition: RuO₄ [ruthenium tetroxide], after each inhibitor, on two surfaces. The first is bare TiN(100), and the second is amorphous SiO₂ with 4.1 OH per nm²"], "method": "Plane-wave PAW DFT, on periodic slabs. Learned potentials quenched any glass and proposed the poses and paths, and r²SCAN+rVV10 refined the lowest, so it gives the structures, bond lengths and charges. The other functionals' energies are single points on those structures, with hybrids only where the slab has a gap. A lower pose or path may exist, and only a few sorts of first reaction were searched. On a layer those were up to three sorts at what is left of the surface, and one attack on the inhibitor.", "known_errors": "Such calculations failed our test of whether they predict a measured selectivity. A kinetic rule, which we fixed beforehand, turned their energies into a call of growth on one surface, on the other, or with no selectivity. It was right for 22 of 50 published cases (44%), where always saying “no selectivity” is right for 25. Of the 25 selective cases it got 6 and had 3 backwards, and it called 9 of the other 25 selective. Where all the functionals agreed it was right for 19 of 38. On 24 further cases it got 11, as does that same guess. This tests the slabs, the energies and that rule together, and says nothing of any one energy's accuracy. The simpler comparisons of rates that are given here weren't tested themselves, and neither they nor the methods' agreement should be read as a forecast of whether or where a film grows. Each surface is one small, ideal patch, which is taken to stay as it is. A rate is that of the most reactive site that was found, however scarce, so a face with few such sites can seem as reactive as one with many. Steps, grain boundaries, dirt, later reactions, the precursor's decomposition in the gas and the growth of nuclei are left out, so a ratio of first steps' rates isn't a film's selectivity. This method's transition states missed our check against measurements: r²SCAN+rVV10 put 18 of 19, mostly of small molecules on silicon and metals, lower against the gas than experiments do, and was off by 0.38 eV on average (76% of their mean size, or 3.7 decades in a rate at 250 °C), and rev-vdW-DF2 by 0.30 eV (59%). A second check judged r²SCAN+rVV10's mean errors by pass marks that we fixed beforehand. Its measurements are mostly of small molecules, and its desorptions mostly of weakly bound ones, near 200 K. The 55 free-energy barriers to desorption from metals were 22% off, mostly too high, which passes, but is no better than guessing one value for all (rev-vdW-DF2 was 30% off, mostly too low, and misses). Without Au and Ag r²SCAN+rVV10's error is 32%, which would miss. The 31 on bare oxides and graphite were 18% off, which passes (rev-vdW-DF2 was 29% off, and misses). The 20 prefactors of desorption were 1.5 decades off, mostly too high, which only just passes, but is no better than guessing one value for all. The 16 free-energy barriers to a first reaction on metals were 26% off, mostly too low, which misses (rev-vdW-DF2 was 26% off, mostly too low, and misses). The 14 free-energy barriers to a layer's decomposition on metals were 51% off, mostly too high, which misses, and is no better than guessing one value for all (rev-vdW-DF2 was 50% off, and misses). The worst was four times too high, in a perfect layer that left its fragments no free site, and 3 more layers gave no value. The 10 chances that a precursor reacts at a collision were 4.2 decades off, too high in 8, which misses, and is no better than guessing one value for all (rev-vdW-DF2 was 4.0 decades off, too high in 8, and misses). About half of those references are our estimates from the dose that saturates a face, whereas the calculation is for its best site. The 12 chances that H₂ or CH₄ reacts at a collision with a metal were 1.6 decades off, too high in 12, which passes (rev-vdW-DF2 was 1.0 decades off, too high in 10, and passes). The 43 full layers' densities were 27% off, which misses. On metals the outcome was right for 42 of 43 molecules that react on heating, and 18 of 27 that leave whole, which misses. Another 5 of its slowest cases hadn't ended. No rate was checked for a precursor of Mo, Ru or Hf, on a native oxide, or for any precursor on a layer. The SiO₂ slab isn't in its lowest form. The values here count from the slab as it was prepared, unless they say otherwise.", "definitions": "Energies are electronic ones, in eV, with no zero-point term. A binding energy, a top and a reaction energy count from the surface and the molecule apart, and are negative where they lie lower. A reaction's top is its highest saddle, or what stands in for one, and its products may lie higher still. Its barrier is that top above the whole molecule's bound state, as it's given. No barrier was searched between that state and the gas or a path's start, so the desorption barrier is taken as the binding's size. A reaction's values are those of the site where its path was followed, and its product may lie lower at another. A table of the fastest reaction's rates takes each method's own fastest at each temperature. But on a layer each reaction's way in from the gas was followed too, and gives the top where it's the harder step. A layer's loss counts from the intact layer, with any co-reactant apart. It's that of one of the better-held molecules, so a weaker one may go sooner, and the last ones later. A method that has no value for it is given r²SCAN+rVV10's in the fates. Those and the uptakes are a freshly dosed layer's, before any co-reactant. A star marks what is bound to the surface, and ·H a molecule or ligand that has taken up a hydrogen.", "rates": {"about": "Rates are by transition-state theory, from each named method's energies on r²SCAN+rVV10's structures, with a value for each temperature. The spread is the range of the methods' logarithms. rev-vdW-DF2 and optB88-vdW are close kin, so their agreement shows little. Gases are ideal, with their translation, rigid rotation, symmetry number and spin. Calculated vibrations are r²SCAN+rVV10's harmonic ones, of the whole molecule and of the surface's light atoms that it engages. A small imaginary one counts as real, and any under 50 cm⁻¹ is raised to that. Vibrations from the clean face are r²SCAN+rVV10's harmonic ones for the same sort of state without the inhibitor, so they leave out any entropy that crowding takes. Estimated vibrations come from a rule of ours, which turns a gas's rigid motions into soft vibrations and is fitted to calculated ones, so their prefactors are only typical ones. On 919 calculated states, most of them outside that fit, it misses the free energy's thermal part by 12% on average (about 13-fold in a rate at 280 °C), and by far more with bulky ligands, so it's shifted to match a like calculated state where there is one. Every site is taken to cover 0.2 nm², to match the calculated one, to ignore its neighbours and to trap each molecule that strikes it while it's empty. Desorption follows from that by detailed balance. “At once” marks a constant over kT/h, about 10¹³ s⁻¹, where this theory fails and no spread is given. A reaction's rate is how fast an unreacted site is converted for good, if that were its only reaction. A product can fall back until its by-product leaves, or until a further step uses it up, which is assumed to take a second. Only the time that a site spends unreacted is counted, unless a reaction's note says otherwise, so a rate can exceed that step's. A layer's group that leaves as a molecule counts as lost only once it's in the gas. An H atom that splits off an arriving molecule on a metal is assumed not to return. The rate includes the wait for a molecule, so it can't exceed the collisions, and methods that all reach that limit may still differ on the barrier. Tunnelling, other conformers and a weakly bound molecule's free gliding are left out, so the spread isn't the whole error. These are single steps on an ideal face, and not rates of growth.", "celsius": [150, 250, 350], "pressures_Pa": {"precursor": 10, "inhibitor": 100, "co-reactant": 100}}, "surfaces": {"TiN(100)": {"is": "bare TiN(100)", "work_function_eV": {"r²SCAN+rVV10": 2.79}}, "SiO₂": {"is": "amorphous SiO₂ with 4.1 OH per nm²", "note": "This is one patch of 1.5 nm² of one glass, whose sites differ from each other and from other patches'. It has strained small rings, and hollows about 5 Å deep.", "slab's_band_edges_from_the_vacuum_eV": {"r²SCAN+rVV10": {"highest_filled": -8.15, "lowest_empty": -1.93}, "HSE06-D3(BJ)": {"highest_filled": -9.09, "lowest_empty": -1.75}}}}, "precursor_on_the_clean_surfaces": {"TiN(100)": {"cell": "1.16 nm², 104 atoms before the gas, 3×3 k-points and 540 eV", "doubts": ["Some of these results are doubtful; see the notes after them."], "whole_molecule": {"held_by": "4 bonds between its O and the face's Ti and 1 bond between its Ru and the face's N", "shortest_distances_Å": {"its O to the face's Ti": 1.73, "its Ru to the face's N": 1.98}, "its_most_stretched_bond": "Ru–O, by 22%", "bader_charge_of_the_bound_molecule_e": -2.63, "binding_energy_eV": {"r²SCAN+rVV10": -8.75, "rev-vdW-DF2": -7.29, "optB88-vdW": -7.72, "spread": "1.46 eV (17%)"}, "vibrations": "calculated", "desorption": {"log10_prefactor_per_second_at_250_C": 17.5, "log10_rate_constant_per_second": {"r²SCAN+rVV10": [-85.8, -66.1, -52.7], "rev-vdW-DF2": [-68.4, -51.9, -40.8], "optB88-vdW": [-73.5, -56.1, -44.3], "spread": [17.4, 14.2, 11.9]}}}, "fastest_reaction_by_r²SCAN+rVV10_at_250_C": {"equation": "RuO₄ → RuO₂* + O* + O*, in which further bonds part too", "doubts": ["Some of these results are doubtful; see the notes after them."], "sort": "scission of its Ru–O bond", "lengths_at_its_top_Å": {"Ru–O, parting": 2.93}, "bader_charge_of_the_gas's_atoms_at_its_end_e": -3.13, "reaction_energy_eV": {"r²SCAN+rVV10": -7.85, "rev-vdW-DF2": -6.43, "optB88-vdW": -6.95, "spread": "1.42 eV (18%)"}, "vibrations": "calculated", "log10_prefactor_per_second_at_250_C": 12.9, "notes_on_the_results": {"doubts": ["By r²SCAN+rVV10 at 250 °C its product mostly falls back, so its rate rests on the assumed further step, and would be higher if that is quicker.", "One of its bonds parts where no saddle was located, so its saddle is that of another stage.", "Bonds other than its own changed too, and the energies include that."]}}, "notes_on_the_results": {"doubts": ["The bound molecule has a bond far longer than in the gas (Ru–O, by 22%), so it's only loosely called whole."]}}, "SiO₂": {"whole_molecule": {"held_by": "no bond or hydrogen bond, going by distances", "shortest_distances_Å": {"its Ru to the face's O": 3.24}, "bader_charge_of_the_bound_molecule_e": -0.02, "binding_energy_eV": {"r²SCAN+rVV10": -0.64, "rev-vdW-DF2": -0.49, "optB88-vdW": -0.7, "HSE06-D3(BJ)": -0.7, "ωB97M-V": -0.62, "spread": "0.21 eV (33%)"}, "vibrations": "calculated", "desorption": {"log10_prefactor_per_second_at_250_C": 15.2, "log10_rate_constant_per_second": {"r²SCAN+rVV10": [8.9, 10.1, 10.9], "rev-vdW-DF2": [10.6, 11.5, 12.1], "optB88-vdW": [8.2, 9.5, 10.4], "HSE06-D3(BJ)": [8.2, 9.6, 10.5], "ωB97M-V": [9.1, 10.3, 11.1], "spread": [2.4, 2.0, 1.7]}}}, "fastest_reaction_by_r²SCAN+rVV10_at_250_C": {"equation": "O–H* + RuO₄ → O–RuO₃(OH)*", "doubts": ["Some of these results are doubtful; see the notes after them."], "sort": "addition of the face's O–H to its oxo ligand", "lengths_at_its_top_Å": {"O–H, parting": 1.39, "H–O, forming": 1.07, "Ru–O, forming": 2.22}, "bader_charge_of_the_gas's_atoms_at_its_end_e": -0.1, "reaction_energy_eV": {"r²SCAN+rVV10": 0.51, "rev-vdW-DF2": 0.62, "optB88-vdW": 0.41, "HSE06-D3(BJ)": 0.64, "ωB97M-V": 0.67, "spread": "0.26 eV (51%)"}, "vibrations": "calculated", "log10_prefactor_per_second_at_250_C": 11.0, "notes_on_the_results": {"doubts": ["By r²SCAN+rVV10 at 250 °C its product mostly falls back, so its rate rests on the assumed further step, and would be higher if that is quicker."]}}}}, "inhibitor_on_the_clean_surfaces": {"TiN(100)": {"cell": "1.16 nm², 104 atoms before the gas, 3×3 k-points and 510 eV", "whole_molecule": {"held_by": "3 bonds between its N and the face's Ti", "shortest_distances_Å": {"its N to the face's Ti": 2.12}, "its_most_stretched_bond": "N–N, by 10%", "bader_charge_of_the_bound_molecule_e": -0.96, "binding_energy_eV": {"r²SCAN+rVV10": -1.65, "rev-vdW-DF2": -1.3, "optB88-vdW": -1.53, "spread": "0.35 eV (21%)"}, "vibrations": "calculated", "desorption": {"log10_prefactor_per_second_at_250_C": 18.2, "log10_rate_constant_per_second": {"r²SCAN+rVV10": [-0.8, 2.8, 5.3], "rev-vdW-DF2": [3.3, 6.2, 8.1], "optB88-vdW": [0.6, 4.0, 6.2], "spread": [4.1, 3.4, 2.8]}}}, "fastest_reaction_by_r²SCAN+rVV10_at_250_C": {"equation": "benzotriazole → C₆H₄N₃* + H*, by N–H scission, with the H going to the face's N", "doubts": ["Some of these results are doubtful; see the notes after them."], "sort": "scission of its N–H bond at the face's N", "lengths_at_its_top_Å": {"N–H, parting": 1.27, "H–N, forming": 1.37}, "bader_charge_of_the_gas's_atoms_at_its_end_e": -0.43, "reaction_energy_eV": {"r²SCAN+rVV10": -1.62, "rev-vdW-DF2": -1.34, "optB88-vdW": -1.52, "spread": "0.28 eV (17%)"}, "vibrations": "calculated and estimated", "log10_prefactor_per_second_at_250_C": 13.2, "notes_on_the_results": {"doubts": ["By r²SCAN+rVV10 at 250 °C its H could return within a second, so its rate holds only if that H is carried off."]}}, "other_reactions": [{"equation": "benzotriazole → C₆H₅N₃*, with its ring open", "r²SCAN+rVV10": {"reaction_energy_eV": -2.18}}]}, "SiO₂": {"whole_molecule": {"held_by": "2 hydrogen bonds between its N and the face's H", "shortest_distances_Å": {"its N to the face's H": 1.7}, "bader_charge_of_the_bound_molecule_e": 0.1, "binding_energy_eV": {"r²SCAN+rVV10": -1.44, "rev-vdW-DF2": -1.39, "optB88-vdW": -1.66, "HSE06-D3(BJ)": -1.55, "ωB97M-V": -1.43, "spread": "0.27 eV (19%)"}, "vibrations": "calculated", "desorption": {"log10_prefactor_per_second_at_250_C": 18.7, "log10_rate_constant_per_second": {"r²SCAN+rVV10": [2.7, 5.8, 7.9], "rev-vdW-DF2": [3.4, 6.4, 8.3], "optB88-vdW": [0.2, 3.7, 6.1], "HSE06-D3(BJ)": [1.4, 4.8, 7.0], "ωB97M-V": [2.9, 5.9, 8.0], "spread": [3.2, 2.7, 2.2]}}}, "fastest_reaction_by_r²SCAN+rVV10_at_250_C": {"equation": "OH* + benzotriazole → C₆H₄N₃* + H₂O", "sort": "condensation of its N–H with the face's O–H group", "lengths_at_its_top_Å": {"N–H, parting": 1.22, "Si–O, parting": 1.82, "H–O, forming": 1.28, "Si–N, forming": 1.91}, "reaction_energy_with_the_by_product_in_the_gas_eV": {"r²SCAN+rVV10": 0.19, "rev-vdW-DF2": 0.13, "optB88-vdW": -0.02, "HSE06-D3(BJ)": 0.1, "ωB97M-V": 0.19, "spread": "0.21 eV (111%)"}, "desorption_barrier_of_the_by_product_eV": {"r²SCAN+rVV10": 0.6, "rev-vdW-DF2": 0.55, "optB88-vdW": 0.6, "HSE06-D3(BJ)": 0.57, "ωB97M-V": 0.56, "spread": "0.05 eV (8%)"}, "vibrations": "calculated", "log10_prefactor_per_second_at_250_C": 12.7}, "other_reactions": [{"equation": "benzotriazole → C₆H₄N₃* + H*, by N–H scission, opening one of the face's Si–O bonds", "r²SCAN+rVV10": {"reaction_energy_eV": -0.47}, "notes_on_the_results": {"doubts": ["At 250 °C its product mostly falls back."]}}]}}, "inhibitor_layers": {"TiN(100)": {"form": "a layer of C₆H₄N₃ from benzotriazole, held by N–Ti bonds (benzotriazole → C₆H₄N₃* + ½ H₂)", "doubts": ["Some of these results are doubtful; see the notes after them."], "molecules_in_the_cell": 9, "molecules_per_nm2": 5.0, "height_Å": 7.1, "bonds_to_the_face": {"N–Ti": {"for_each_molecule": 2.0, "mean_Å": 2.17}}, "share_of_the_face_hidden_from_above": 1.0, "widest_opening_from_above_Å": 0.3, "widest_opening_with_one_missing_Å": 1.3, "energy_of_adding_the_first_eV": {"r²SCAN+rVV10": -2.14, "rev-vdW-DF2": -1.88, "optB88-vdW": -2.05, "spread": "0.26 eV (12%)"}, "notes_on_the_results": {"doubts": ["The program warned of the cell with 1 molecule (density in vacuum).", "The program warned of the cell with 2 molecules (density in vacuum).", "The program warned of the cell with 3 molecules (density in vacuum).", "The program warned of the cell with 4 molecules (density in vacuum).", "The program warned of the cell with 5 molecules (density in vacuum).", "The program warned of the cell with 6 molecules (density in vacuum).", "The program warned of the cell with 7 molecules (density in vacuum).", "The program warned of the cell with 8 molecules (density in vacuum).", "The program warned of the cell with 9 molecules (density in vacuum).", "The program warned of the cell with 10 molecules (density in vacuum).", "The program warned of the layer with a hole (density in vacuum)."]}}, "SiO₂": {"form": "a layer of C₆H₄N₃ from benzotriazole, held by N–Si bonds, in place of some of the face's OH (benzotriazole + OH* → C₆H₄N₃* + H₂O)", "molecules_in_the_cell": 3, "molecules_per_nm2": 2.1, "height_Å": 3.6, "bonds_to_the_face": {"N–Si": {"for_each_molecule": 1.0, "mean_Å": 1.79}}, "hydrogen_bonds": {"the face's O–H to its N": {"for_each_molecule": 1.0, "mean_Å": 1.79}}, "share_of_the_face_hidden_from_above": 0.64, "widest_opening_from_above_Å": 4.7, "widest_opening_with_one_missing_Å": 5.4, "face's_protons_left_in_the_cell": {"O–H": 3}, "energy_of_adding_the_first_eV": {"r²SCAN+rVV10": 0.12, "rev-vdW-DF2": 0.11, "optB88-vdW": -0.05, "HSE06-D3(BJ)": 0.04, "ωB97M-V": 0.16, "spread": "0.21 eV (175%)"}, "loss_by_heat": {"equation": "C₆H₄N₃* + H* → benzotriazole", "doubts": ["Some of these results are doubtful; see the notes after them."], "note": "In r²SCAN+rVV10 its top is crossed far faster than this, and the rate is set by the escape of what leaves.", "reaction_energy_with_the_by_product_adsorbed_eV": {"r²SCAN+rVV10": 1.84, "rev-vdW-DF2": 1.77, "optB88-vdW": 1.77, "HSE06-D3(BJ)": 1.94, "ωB97M-V": 1.64, "spread": "0.30 eV (16%)"}, "reaction_energy_with_the_by_product_in_the_gas_eV": {"r²SCAN+rVV10": 2.76, "rev-vdW-DF2": 2.63, "optB88-vdW": 2.88, "HSE06-D3(BJ)": 2.94, "ωB97M-V": 2.63, "spread": "0.31 eV (11%)"}, "vibrations": "calculated", "log10_rate_per_molecule_per_second": {"r²SCAN+rVV10": [-13.6, -7.5, -3.4], "rev-vdW-DF2": [-12.1, -6.3, -2.4], "optB88-vdW": [-15.0, -8.6, -4.4], "HSE06-D3(BJ)": [-15.7, -9.3, -4.9], "ωB97M-V": [-12.1, -6.3, -2.4], "spread": [3.6, 3.0, 2.5]}, "notes_on_the_results": {"doubts": ["One of its bonds parts where no saddle was located, so its saddle is that of another stage.", "The layer is crowded, in that its weakest molecule gains 0.4 eV less than a lone one in r²SCAN+rVV10. Any one molecule's loss can relieve that, so a fast loss may only thin the layer."]}}, "loss_by_H₂": {"equation": "C₆H₄N₃* + H₂ → benzotriazole + H*", "doubts": ["Some of these results are doubtful; see the notes after them."], "reaction_energy_with_the_by_product_in_the_gas_eV": {"r²SCAN+rVV10": 1.02, "rev-vdW-DF2": 0.92, "optB88-vdW": 1.16, "HSE06-D3(BJ)": 0.94, "ωB97M-V": 0.97, "spread": "0.24 eV (24%)"}, "vibrations": "calculated", "log10_rate_per_molecule_per_second": {"r²SCAN+rVV10": [-15.0, -11.5, -9.1], "rev-vdW-DF2": [-15.2, -11.7, -9.3], "optB88-vdW": [-16.1, -12.4, -9.8], "HSE06-D3(BJ)": [-14.9, -11.4, -9.0], "ωB97M-V": [-16.9, -13.1, -10.4], "spread": [2.0, 1.7, 1.4]}, "notes_on_the_results": {"doubts": ["The layer is crowded, in that its weakest molecule gains 0.4 eV less than a lone one in r²SCAN+rVV10. Any one molecule's loss can relieve that, so a fast loss may only thin the layer."]}}, "notes_on_the_results": {"doubts": ["At 200 °C, with the inhibitor at 100 Pa and what it gives off at 0.1 Pa, this layer's free energy is about 0.7 eV a cell above that of the clean face, by r²SCAN+rVV10 and a lone molecule's thermal terms. So it would fill only with more of the inhibitor, or less of that gas."]}}}, "precursor_on_a_full_layer": {"TiN(100)": {"cell": "1.78 nm², with 277 atoms in the slab and its layer, 2×2 k-points and a cutoff of 540 eV", "doubts": ["Some of these results are doubtful; see the notes after them."], "whole_molecule": {"held_by": "the charge that it has traded with the surface, with no bond or hydrogen bond, going by distances", "shortest_distances_Å": {"its O to an inhibitor's H": 2.5}, "height_of_its_Ru_above_the_undisturbed_layer's_highest_heavy_atom_Å": 2.6, "bader_charge_of_the_bound_molecule_e": -0.46, "binding_energy_eV": {"r²SCAN+rVV10": -0.79, "rev-vdW-DF2": -0.66, "optB88-vdW": -0.82, "spread": "0.16 eV (20%)"}, "vibrations": "estimated", "desorption": {"log10_prefactor_per_second_at_250_C": 15.4, "log10_rate_constant_per_second": {"r²SCAN+rVV10": [7.3, 8.8, 9.9], "rev-vdW-DF2": [8.9, 10.1, 11.0], "optB88-vdW": [7.0, 8.6, 9.7], "spread": [1.9, 1.5, 1.3]}}}, "notes_on_the_results": {"doubts": ["The whole precursor binds more strongly once it has entered between the inhibitors, which is listed as a reaction.", "The bound precursor is partly or wholly an ion, with no bond to the face or the layer. Such ions repel, so this binding holds only for about one to a cell, and doesn't show that they would fill the sites. No hybrid checked that transfer of charge, which semilocal functionals tend to overstate."]}}, "SiO₂": {"note": "These take the layer as given, though r²SCAN+rVV10 doesn't show it to stay at 150 °C.", "whole_molecule": {"held_by": "no bond or hydrogen bond, going by distances", "shortest_distances_Å": {"its Ru to an inhibitor's N": 3.14}, "height_of_its_Ru_above_the_undisturbed_layer's_highest_heavy_atom_Å": -1.7, "bader_charge_of_the_bound_molecule_e": -0.06, "binding_energy_eV": {"r²SCAN+rVV10": -0.64, "rev-vdW-DF2": -0.51, "optB88-vdW": -0.73, "HSE06-D3(BJ)": -0.69, "spread": "0.22 eV (34%)"}, "vibrations": "estimated", "desorption": {"log10_prefactor_per_second_at_250_C": 15.4, "log10_rate_constant_per_second": {"r²SCAN+rVV10": [9.1, 10.3, 11.1], "rev-vdW-DF2": [10.7, 11.6, 12.2], "optB88-vdW": [8.1, 9.5, 10.4], "HSE06-D3(BJ)": [8.5, 9.8, 10.7], "spread": [2.6, 2.1, 1.8]}}}, "fastest_reaction_by_r²SCAN+rVV10_at_250_C": {"equation": "[C₆H₄N₃]* + RuO₄ → [C₆H₄N₃]O₂RuO₂*, where the inhibitor's group is in square brackets", "doubts": ["Some of these results are doubtful; see the notes after them."], "sort": "an attack across one of the inhibitor's π bonds", "lengths_at_its_top_Å": {"C–O, forming": 1.94}, "vibrations": "calculated and estimated", "log10_prefactor_per_second_at_250_C": 12.0, "notes_on_the_results": {"doubts": ["By r²SCAN+rVV10 at 250 °C its product mostly falls back, so its rate rests on the assumed further step, and would be higher if that is quicker."]}}, "other_reactions": [{"equation": "O–H* + RuO₄ → O–RuO₃(OH)*", "notes_on_the_results": {"doubts": ["At 250 °C its product mostly falls back."]}}]}}, "precursor_on_a_layer_with_one_molecule_missing": {"TiN(100)": {"cell": "1.78 nm², with 264 atoms in the slab and its layer, 2×2 k-points and a cutoff of 540 eV", "doubts": ["Some of these results are doubtful; see the notes after them."], "whole_molecule": {"held_by": "the charge that it has traded with the surface, with no bond or hydrogen bond, going by distances", "shortest_distances_Å": {"its O to an inhibitor's H": 2.26}, "height_of_its_Ru_above_the_undisturbed_layer's_highest_heavy_atom_Å": 1.6, "bader_charge_of_the_bound_molecule_e": -0.45, "binding_energy_eV": {"r²SCAN+rVV10": -0.69, "rev-vdW-DF2": -0.53, "optB88-vdW": -0.71, "spread": "0.18 eV (26%)"}, "vibrations": "estimated", "desorption": {"log10_prefactor_per_second_at_250_C": 15.4, "log10_rate_constant_per_second": {"r²SCAN+rVV10": [8.4, 9.8, 10.7], "rev-vdW-DF2": [10.5, 11.4, 12.0], "optB88-vdW": [8.3, 9.7, 10.6], "spread": [2.2, 1.7, 1.4]}}}, "other_reactions": [{"equation": "[C₆H₃N₃]H* + RuO₄ → [C₆H₃N₃]ORuO₂(OH)*, where the inhibitor's group is in square brackets"}], "notes_on_the_results": {"doubts": ["The whole precursor binds more strongly once it has entered between the inhibitors, which is listed as a reaction.", "The bound precursor is partly or wholly an ion, with no bond to the face or the layer. Such ions repel, so this binding holds only for about one to a cell, and doesn't show that they would fill the sites. No hybrid checked that transfer of charge, which semilocal functionals tend to overstate."]}}, "SiO₂": {"note": "These take the layer as given, though r²SCAN+rVV10 doesn't show it to stay at 150 °C.", "whole_molecule": {"held_by": "no bond or hydrogen bond, going by distances", "shortest_distances_Å": {"its Ru to the face's O": 3.17}, "height_of_its_Ru_above_the_undisturbed_layer's_highest_heavy_atom_Å": -0.7, "bader_charge_of_the_bound_molecule_e": -0.03, "binding_energy_eV": {"r²SCAN+rVV10": -0.49, "rev-vdW-DF2": -0.39, "optB88-vdW": -0.57, "HSE06-D3(BJ)": -0.54, "spread": "0.18 eV (37%)"}, "vibrations": "estimated", "desorption": {"log10_prefactor_per_second_at_250_C": 15.4, "log10_rate_constant_per_second": {"r²SCAN+rVV10": [10.9, 11.7, 12.3], "rev-vdW-DF2": [12.1, 12.8, "at once"], "optB88-vdW": [9.9, 11.0, 11.7], "HSE06-D3(BJ)": [10.3, 11.3, 12.0], "spread": [2.2, 1.8, null]}}}, "fastest_reaction_by_r²SCAN+rVV10_at_250_C": {"equation": "[C₆H₄N₃]* + RuO₄ → [C₆H₄N₃]O₂RuO₂*, where the inhibitor's group is in square brackets", "doubts": ["Its way in between the inhibitors wasn't followed all the way from the gas, and may have a higher point.", "Some of these results are doubtful; see the notes after them."], "sort": "an attack across one of the inhibitor's π bonds", "lengths_at_its_top_Å": {"C–O, forming": 1.95}, "reaction_energy_eV": {"r²SCAN+rVV10": -0.87, "rev-vdW-DF2": -0.63, "optB88-vdW": -0.69, "HSE06-D3(BJ)": -1.68, "spread": "1.05 eV (121%)"}, "vibrations": "calculated and estimated", "log10_prefactor_per_second_at_250_C": 12.0, "notes_on_the_results": {"doubts": ["By r²SCAN+rVV10 at 250 °C its product mostly falls back, so its rate rests on the assumed further step, and would be higher if that is quicker.", "Its saddle wasn't followed down to the reactants and the products.", "The search met a form of the layer that lies 0.20 eV below the one that it was given, and its energies count from that."]}}, "other_reactions": [{"equation": "O–H* + RuO₄ → O–RuO₃(OH)*", "r²SCAN+rVV10": {"reaction_energy_eV": 0.59}, "notes_on_the_results": {"doubts": ["At 250 °C its product mostly falls back.", "The search met a form of the layer that lies 0.20 eV below the one that it was given, and its energies count from that."]}}], "notes_on_the_results": {"doubts": ["The search met a form of the layer that lies 0.20 eV below the one that it was given, and its energies count from that."]}}}, "comparison": {"about": "These are calculated steps on ideal slabs, and no forecast of whether or where a film grows, even where the methods agree. A rule that we built on such steps called 22 of 50 published cases of selective deposition rightly (44%), where always saying “no selectivity” gets 25. What follows comes from the same states as the rates above. The precursor's uptake is how often an empty site gains it for at least a second. Where the bound molecule stays that long, every collision is assumed to count, less any that a calculated saddle before that state turns back. Otherwise it's the collisions times the chance of its likeliest reaction that leaves its central atom there. It has a range where a product can fall back or carry that atom off, or where the whole molecule, if it ignored its neighbours, would fill most sites but leaves within a second, as the further step that uses that state up takes a second or no time. Where r²SCAN+rVV10 has a by-product leave within that second, its calculated exit is the further step, and gives no range. By our own criterion the inhibitor stays where a lone molecule takes the layer's form within 100 s at 100 Pa, and then can't return to the gas within a second. A form that loses an H to a metal, or an acidic one to a bare metallic nitride's N or a metal's adsorbed O (whose hop to the metal is assumed), stays instead unless it's over 0.2 eV uphill in free energy, with that H adsorbed or gone as H₂ at 0.1 Pa, and always where we lack the H's energy. The layer is then taken to be complete, unless heat removes one of its molecules, or takes one over the top of a scission on a metal (other than a β hydrogen's), within a second, which may only thin it, and the precursor then has no rate. Nor has it where a form that wouldn't last crosses such a top, or loses one of two fragments other than H, sooner than it returns to the gas. Otherwise, where no form stays the surface is taken to be clean, though a few molecules may still break there, and where only another form does, whose layer wasn't calculated, the precursor has no rate. A layer is full by our own cut-off on what a further molecule gains, and a missing molecule's site is as it was before the inhibitor came. Further bonds, cross-links and reactions of a molecule's leftover ligands are left out, and only a few sorts of loss were searched. A form that has given off a by-product is assumed not to return, though on a hydroxylated oxide it might, by taking a neighbouring OH's proton.", "the_inhibitor's_fate": {"TiN(100)": {"note": "These leave out its decomposition, which has no calculated rate.", "r²SCAN+rVV10": ["stays unless it decomposes", "stays unless it decomposes", "stays unless it decomposes"], "rev-vdW-DF2": ["stays unless it decomposes", "stays unless it decomposes", "stays but may not fill its layer"], "optB88-vdW": ["stays unless it decomposes", "stays unless it decomposes", "stays unless it decomposes"]}, "SiO₂": {"r²SCAN+rVV10": ["reacts too slowly to stay", "stays only if its by-product can't return", "stays only if its by-product can't return"], "rev-vdW-DF2": ["stays only if its by-product can't return", "stays only if its by-product can't return", "stays only if its by-product can't return"], "optB88-vdW": ["reacts too slowly to stay", "stays but may not fill its layer", "stays but may not fill its layer"], "HSE06-D3(BJ)": ["reacts too slowly to stay", "stays but may not fill its layer", "stays but may not fill its layer"], "ωB97M-V": ["reacts too slowly to stay", "stays only if its by-product can't return", "stays only if its by-product can't return"]}}, "log10_of_the_precursor's_uptake_on_TiN(100)_over_that_on_SiO₂": {"without the inhibitor": {"r²SCAN+rVV10": ["11.3 to 23.4", "10.0 to 22.0", "9.1 to 21.1"], "rev-vdW-DF2": ["12.2 to 24.7", "10.7 to 23.1", "9.6 to 21.9"], "optB88-vdW": ["10.1 to 22.2", "9.0 to 21.1", "8.2 to 20.3"], "spread": [2.5, 2.0, 1.6]}}, "at_250_C": {"the inhibitor": "By r²SCAN+rVV10, on TiN(100) the inhibitor stays unless it decomposes, and on SiO₂ it stays only if its by-product can't return. On TiN(100) the layer's form lasts only if the H that it loses is carried off. On TiN(100) no rate is given for the layer's loss by heat or H₂. On SiO₂ the full layer's free energy is about 0.7 eV a cell above that of the clean face, with its by-product at 0.1 Pa, so it may not fill.", "without the inhibitor": "By r²SCAN+rVV10, on TiN(100) the precursor binds by 8.8 eV and stays, and is assumed to be taken up at every collision, which is an upper limit, as any barrier on its way in is left out. On TiN(100) its bound state already has a bond far longer than in the gas, and so is partly reacted. On SiO₂ the precursor is taken up by reacting (O–H* + RuO₄ → O–RuO₃(OH)*), at under 10^-10 s⁻¹, or at about 10^-6 s⁻¹ if that product, which can fall back, is used up at once. Its calculated uptake is at least tenfold faster on TiN(100) by all 3 methods."}}, "run_times": {"about": "Measured hours of all the calculations that this pair draws on, most of which other records share. A card is a GPU.", "programs": ["dft", "dft", "PET-MAD-S 1.6.0", "simple-dftd3 1.7"], "r²SCAN+rVV10": {"core_hours": 2024.0}, "rev-vdW-DF2": {"core_hours": 241.08}, "optB88-vdW": {"core_hours": 288.29}, "HSE06-D3(BJ)": {"core_hours": 3.73, "card_hours": 0.22}, "ωB97M-V": {"core_hours": 1.71, "card_hours": 0.31}, "searches, and other runs": {"core_hours": 765.3, "card_hours": 0.33}}}